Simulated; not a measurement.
{"formula": "MoRuP", "space_group": "Pnma", "property": "surface energy and work function", "of": {"face": "(0 0 1)", "termination": "Mo, with P at 0.34 Å beneath it as cut"}, "method": {"name": "r²SCAN on a slab", "program": "dft", "known_error": "In our r²SCAN tests on four faces of Fe and Ni, work functions were 0.25 to 1.0 eV too low, and Fe's mean surface energy matched measurement; other magnets' are untested."}, "notes": ["Those differ slightly, which adds to the error of any difference between the runs, and can by itself fail a check.", "The slab was started in the crystal's magnetic order, and no other was tried at the face.", "The surface stress is rough: in our test on one face of a metal, it went from 0.8 to 1.9 N/m with the mesh and the thickness.", "The moments are sizes, for each element's outermost atoms, however deep those lie. Each is within a sphere whose radius is about 0.4 of its atom's shortest bond, so a change in that bond at the face changes the value by that alone.", "The cut breaks 25.7 Mo–Ru (2.84 to 2.86 Å), 17.2 Mo–P (2.75 Å), 8.6 Mo–Mo (3.26 Å) and 8.6 Ru–P (2.30 Å) bonds per nm², for the two new faces together.", "The slab is bare and stoichiometric. A learned potential (PET-OMat) chose its cut and starting positions, from which r²SCAN relaxed it. A reconstruction may have been missed, and no other thickness was tried.", "The remaining notes are on the crystal's structure and ground state.", "The measured crystal that matches it was made under high pressure, and may be only metastable at normal pressure.", "r²SCAN can give a metal moments that are too large, or that the real one lacks, and can choose the wrong order."], "caution": "The crystal's structure or ground state is in some doubt; see the notes after the results.", "values": {"surface_energy_J_per_m2": 2.54, "work_function_eV": 4.39, "tensile_surface_stress_averaged_over_directions_N_per_m": 0.4, "outer_atoms_move_out_from_slab_middle_A": {"Mo": -0.32}, "moment_within_spheres_of_topmost_atoms_μB": {"Mo": 0.24}, "their_moment_within_spheres_in_the_crystal_μB": {"Mo": 0.49}}, "structure": {"cell": {"a": 6.105, "b": 3.818, "c": 6.945}, "sites": [["Mo", "4c", 0.0264, 0.25, 0.1676], ["Ru", "4c", 0.1419, 0.25, 0.5673], ["P", "4c", 0.2605, 0.25, 0.8818]], "relaxed_in": "r²SCAN", "starting_structure": "a measured one from the Crystallography Open Database", "slab": {"atoms": 24, "thickness_A": 13.9, "surface_cell": {"a": 3.82, "b": 6.11, "gamma": 90.0}}}, "ground_state": {"method": "r²SCAN", "program": "dft", "energy_above_hull_meV_per_atom": 0, "magnetic_order": "antiferromagnetic"}, "notes_on_the_results": {"notes": ["The remaining notes are on the crystal's structure and ground state.", "Learned potentials relaxed some other structures of this formula and put them higher, and DFT didn't calculate them, so one may still be lower."]}, "run_times": {"this_property": ["The learned potential PET-OMat, first guess at the structure, which DFT may not use (12 atoms): 10 s on 4 vCPUs (Intel Xeon).", "The learned potential PET-OMat, screening and relaxations of candidate slabs, 3 runs (at most 96 atoms): from 46 s (1 face) to 3.9 min (13 faces) on 16 vCPUs (AMD EPYC), summing to 5.8 min.", "r²SCAN relaxation in a fixed cell, 3 runs (spin-polarised, cell with vacuum): from 3.5 min (24 atoms, 60 k-points, 7 steps) to 4.3 min (60 atoms, 24 k-points, 6 steps) on 16 vCPUs (AMD EPYC), summing to 11 min.", "r²SCAN single point (60 atoms, 48 k-points, spin-polarised, cell with vacuum): 78 min on 16 vCPUs (AMD EPYC).", "r²SCAN single point, 6 runs: from 20 s (12 atoms, 1,320 k-points) to 2.3 min (24 atoms, 135 k-points, spin-polarised, cell with vacuum) on 16 vCPUs (AMD EPYC), summing to 5.7 min.", "r²SCAN relaxation in a fixed cell (24 atoms, 60 k-points, spin-polarised, cell with vacuum, 7 steps): 7.5 min on 16 vCPUs (AMD EPYC).", "Together these used 29 vCPU-hours.", "These runs were for 3 cuts of its faces together."]}}